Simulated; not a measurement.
{"formula": "Ba6Ag3O", "space_group": "Cmc2_1", "property": "orbital make-up of the electronic states", "method": {"name": "r²SCAN, with Löwdin's projections of the states", "program": "our DFT code", "known_error": "In our tests on 61 crystals, our DFT code and VASP agreed within 0.05 eV on a centre and 1 point on a share nine times in ten, but another choice of orbitals often changes a share by 10 to 60% of itself, and typically moves a centre by 0.1 eV, or by 0.3 for an early metal's d and 0.7 for a metal's p."}, "notes": ["Our DFT code projects the states on free atoms' orbitals, made orthogonal by Löwdin's method, and our own script averages over energy, so counts and shares are approximate.", "A shell's centre is the mean energy of the middle 80% of its filled states, over all its element's atoms, and its marks are the means around their 10% and 90% points. Its count includes its share of the bonds, so a formally empty shell has one too.", "What a shell has below the lowest energy that is counted, as in the 2s bands of N, O and F, is left out, so its count can be short.", "Energies are from the Fermi level, and states are counted down to −12 eV, or −17 for Ba 5p. A shell may have gaps between its marks, so its centre is a mean and needn't be a level. Weight in a distant band can pull a mark far out, and the centre too.", "Densities of states are of both spins, and are converged to about 5%, except beside narrow peaks and in dips. Those at the Fermi level are averaged over about 0.1 eV, so beside a steep edge they take in its tail.", "The rest of the states lies in shells that aren't named, such as most elements' outer s, or in no orbital, as between the atoms. Most metals' empty p shells aren't projected on, so their neighbours' counts and shares take in part of that weight.", "The empty d shell of Ba is projected on for the shares, and not for the counts.", "The d shell of Ba is wide enough to take in part of the neighbours' states, so its weight at the Fermi level can be too high.", "These states are calculated without spin–orbit coupling, which would split Ba 5p."], "values": {"filled_shells": {"Ba 5p": {"electrons_per_atom": 5.9, "centre_eV": -14.49, "lower_mark_eV": -14.8, "upper_mark_eV": -14.1}, "Ag 4d": {"electrons_per_atom": 9.9, "centre_eV": -5.0, "lower_mark_eV": -5.1, "upper_mark_eV": -4.9}, "O 2p": {"electrons_per_atom": 5.3, "centre_eV": -3.94, "lower_mark_eV": -4.0, "upper_mark_eV": -3.8}}, "states_at_the_fermi_level_per_eV_per_atom": 0.85, "mean_states_per_eV_per_atom_in_ranges_from_the_fermi_level": {"−1.5 to 0 eV": 0.47, "−0.3 to 0 eV": 0.49, "0 to 0.3 eV": 0.99, "0 to 1.5 eV": 1.19}, "shares_at_the_fermi_level_percent": {"Ba 5d": 71, "Ag 4d": 1, "O 2p": 1, "the rest": 27}, "states_at_the_fermi_level_per_eV_per_atom_of_its_element": {"Ba 5d": 1.01, "Ag 4d": 0.022, "O 2p": 0.058}}, "structure": {"cell": {"a": 12.992, "b": 16.459, "c": 7.857}, "sites": [["Ba", "4a", 0, 0.0549, 0], ["Ba", "4a", 0, 0.2193, 0.4032], ["Ba", "8b", 0.1528, 0.2662, 0.9429], ["Ba", "8b", 0.1661, 0.4776, 0.4211], ["Ag", "4a", 0, 0.3926, 0.7008], ["Ag", "8b", 0.1674, 0.1037, 0.6436], ["O", "4a", 0, 0.2024, 0.0831]], "relaxed_in": "r²SCAN", "starting_structure": "a calculated one from the Alexandria database"}, "ground_state": {"method": "r²SCAN", "program": "our DFT code", "energy_above_hull_meV_per_atom": 43, "magnetic_order": "none"}, "notes_on_the_results": {"notes": ["Within 1.5 eV of the Fermi level the density of states, per eV and atom and averaged over about 0.1 eV, is highest (1.60) at +1.05 eV. Unaveraged, it is under 0.002, as in a gap or a very light band, from about −2.33 to −1.18 eV."]}, "run_times": {"this_property": ["Our DFT code, r²SCAN single point with density of states, 2 runs (20 atoms, 80 k-points, 441-point k-mesh for the density of states): 2.9 to 5.1 min each on 16 vCPUs.", "Of these, the runs added for the analysis of the shells (methods run: r²SCAN) used 46 vCPU-minutes.", "Of these, the runs added for the analysis of the Fermi level (methods run: r²SCAN) used 82 vCPU-minutes.", "A calculation may also rest on runs that weren't added for it."]}}